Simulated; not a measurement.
{"formula": "Se2O5", "space_group": "P2_1/c", "property": "refractive index and optical absorption", "method": {"name": "r²SCAN+rVV10 by independent particles, moved to HSE06's gap, without excitons, local fields, phonons or spin–orbit coupling", "program": "dft", "known_error": "In our tests on 54 crystals with direct gaps over 1.2 eV, it missed the refractive index measured below the gap by 3% on average, while Abbe numbers were about a quarter too high, and absorption near the edge was often only half the measured."}, "notes": ["Local fields would lower the index and the absorption most for light polarised perpendicular to its chains.", "Coordinates of k are in the reciprocal axes of the conventional cell.", "The remaining notes are on the crystal's structure and ground state.", "The gap in r²SCAN+rVV10 is typically 20 to 30% too narrow, by our tests."], "caution": "The crystal's structure or ground state is in some doubt; see the notes after the results.", "values": {"refractive_index_at_long_wavelengths": 1.89, "electronic_permittivity": 3.59, "refractive_index_at_589_nm": 1.94, "refractive_index_at_589_nm_by_polarisation": {"at 29° from a": 1.83, "along b": 1.98, "at 27° from c": 2.01}, "birefringence_at_long_wavelengths": 0.159, "birefringence_at_589_nm": 0.18, "abbe_number": 25, "onset_of_direct_absorption_at_1_per_μm_eV": 4.68, "onset_above_band_gap_eV": 0.0, "onset_of_direct_absorption_at_10_per_μm_eV": 4.83, "direct_absorption_at_589_nm_per_μm": 0, "efficiency_of_an_ideal_solar_cell_0.5_μm_thick_by_direct_absorption_percent": 0.0}, "structure": {"cell": {"a": 4.495, "b": 6.957, "c": 13.589, "beta": 92.35}, "sites": [["Se", "4e", 0.0015, 0.2033, 0.1291], ["Se", "4e", 0.1482, 0.2483, 0.8618], ["O", "4e", 0.2082, 0.6098, 0.8776], ["O", "4e", 0.2073, 0.1541, 0.0384], ["O", "4e", 0.2063, 0.7566, 0.6408], ["O", "4e", 0.2331, 0.5167, 0.3446], ["O", "4e", 0.2475, 0.2103, 0.2294]], "relaxed_in": "r²SCAN+rVV10", "starting_structure": "a measured one from the Crystallography Open Database"}, "ground_state": {"method": "r²SCAN+rVV10", "program": "dft", "energy_above_hull_meV_per_atom": 81, "magnetic_order": "none"}, "notes_on_the_results": {"notes": ["Every transition is moved up by 1.03 eV, which makes the least direct gap 4.68 eV, as in HSE06. That is also its band gap.", "The transition across r²SCAN+rVV10's least direct gap, at a point near k = (0.5, 0.41, 0), is weak: its Kane energy 2|p|²/m is 0.78 eV, as a mean over polarisations. The first transition at that point whose mean Kane energy is 1 eV or more lies 0.18 eV higher.", "Some polarisation reaches 1 per μm at 4.68 eV, and at 4.89 eV all of them do, a spread of 0.21 eV.", "Up to 12 eV, the mean ε₂, smoothed, has peaks of 4.4 at 5.8 eV, 4.1 at 6.7 eV, 2.4 at 8.0 eV and 4.7 at 10.1 eV.", "The onsets share the error of HSE06's gap. In our tests on crystals other than halides to which it gave 4 to 6 eV, HSE06 missed 14 measured band gaps by 0.4 eV on average, nearly always too narrow, and 28 edges of absorption by as much, either way.", "The remaining notes are on the crystal's structure and ground state.", "Learned potentials relaxed some other structures of this formula and put them higher, and DFT didn't calculate them, so one may still be lower."]}, "run_times": {"this_property": ["HSE06 single point with band energies (28 atoms, 18 k-points, bands at 4 k-points): 3.0 min on 16 vCPUs (Intel Xeon).", "r²SCAN+rVV10 single point with independent-particle optics, 2 runs (28 atoms, 40 k-points): 27 s (1 k-point for the optics, 50 empty bands) and 12 min (89 empty bands) on 16 vCPUs (AMD EPYC).", "Together these used 4.1 vCPU-hours."]}}